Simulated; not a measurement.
{"formula": "NaYbFeO3", "space_group": "C2/m", "property": "band gap", "method": {"name": "HSE06, without phonons or spin–orbit coupling", "program": "dft", "known_error": "In our tests on 44 magnetic insulators of 3d metals, HSE06 missed the measured gap, mostly an edge of absorption, by 0.7 eV on average, and was usually too wide."}, "notes": ["HSE06's band edges were sought on its k-mesh, at points where the ground state's bands lie at or near their edges, and where its own levels pointed to a narrower gap. So a place that symmetry doesn't fix is usually taken from those bands, and is only rough.", "HSE06 can hold up moments and open a false gap in a compound that is really a metal, as many with one d electron or a mixed valence are.", "HSE06 with spin–orbit coupling isn't set up here for magnets.", "Spin–orbit coupling, which is left out, splits a partly filled f shell, and may change this gap markedly.", "Coordinates of k are in the reciprocal axes of the conventional cell.", "The remaining notes are on the crystal's structure and ground state.", "r²SCAN binds trivalent Yb too weakly, by about 0.6 eV for each Yb atom beyond its usual error, and divalent YbCl₂ by 0.4, in our tests against measurement. It also puts Yb's filled 4f levels too high, which narrows the gap of a compound of divalent Yb or closes it.", "The ground state's two gaps alone don't show whether spin–orbit coupling has inverted the bands.", "r²SCAN+U can choose the wrong magnetic order, or give one to a crystal that really has none.", "With a U, an order of the d orbitals can distort a crystal far more than it really does."], "caution": "The crystal's structure or ground state is in some doubt; see the notes after the results.", "structure": {"cell": {"a": 10.673, "b": 3.315, "c": 8.898, "beta": 115.04}, "sites": [["Na", "4i", 0.3294, 0, 0.1635], ["Yb", "2a", 0, 0, 0], ["Yb", "2c", 0, 0, 0.5], ["Fe", "4i", 0.3311, 0, 0.6674], ["O", "4i", 0.0112, 0, 0.2563], ["O", "4i", 0.338, 0, 0.4372], ["O", "4i", 0.3451, 0, 0.9014]], "relaxed_in": "r²SCAN+U (U = 2.5 eV on Fe)", "starting_structure": "a calculated one from the Open Quantum Materials Database"}, "values": {"band_gap_eV": 2.16, "gap_type": "direct", "valence_top_at": "near k = (0, 0.43, 0.5)", "conduction_bottom_at": "near k = (0, 0.43, 0.5)", "least_direct_gap_eV": 2.16, "band_gap_with_spin_orbit_eV": null, "sizes_of_the_largest_moments_within_atomic_spheres_μB": {"Fe": 3.4, "Yb": 0.98, "O": 0.11}}, "ground_state": {"method": "r²SCAN+U", "program": "dft", "energy_above_hull_meV_per_atom": 37, "band_gap_eV": 0.0, "band_gap_with_spin_orbit_eV": 0.06, "magnetic_order": "ferromagnetic", "kind_of_order_is_decided_in_this_method": false}, "notes_on_the_results": {"notes": ["Both edges belong to the minority spin.", "The conduction bands are as low at the zone-boundary point k = (0.5, 0.5, −0.5), to within 0.01 eV.", "The structure was relaxed as a metal's, since r²SCAN+U leaves it no gap.", "The remaining notes are on the crystal's structure and ground state.", "The crystal's relaxation began in space group Cmcm with 12 atoms in the primitive cell, and didn't keep that symmetry.", "The lowest calculated mixture of competing phases rests on the fitted energy of Fe, with which that metal's compounds are usually off by 0.1 eV for each of its atoms, and seldom by over 0.3. Alloys and other metal-rich compounds of Fe are left out in r²SCAN+U, and one of them might lower the mixture.", "The magnetic order is undecided, since the lowest states are too close to rank with confidence.", "The crystal comes out as a metal with its U, which suits insulators: a U favours moments, and an order of charges or orbitals that would open a gap can be missed."]}, "run_times": {"this_property": ["HSE06 single point with band energies, 2 runs (12 atoms, 108 k-points, spin-polarised): 9.3 min (bands at 7 k-points) and 12 min (bands at 9 k-points) on 16 vCPUs."]}}